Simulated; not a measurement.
{"formula": "K2SrNi(NO2)6", "space_group": "Fm-3", "property": "lattice thermal conductivity", "of": {"temperature_K": 300}, "method": {"name": "the phonons' Boltzmann equation with three-phonon, four-phonon and isotope scattering but none by spins, and wave-like tunnelling between branches, on forces from r²SCAN+U", "program": "The DFT code, phono3py 4.13 and FourPhonon 1.3, with our own scripts for the force constants", "known_error": "In our tests near 300 K, some in PBEsol, crystals that were too anharmonic for this method or had imaginary modes came out at 0.3 to 4 times the measured value."}, "notes": ["The forces are those of the ferromagnetic state that was calculated, at 0 K. Heat that the spins carry is left out, and so is their scattering of phonons. That scattering would lower the lattice's part, above all where the spins are disordered. In our test at 300 K, MnF₂, MnO and MnTe, and NiO and Fe₂O₃ with a U, came out at 0.7 to 1.4 times their measured conductivities, but Cr₂O₃ at 3.4 times.", "Wavevectors q are in the reciprocal axes of the conventional cell.", "The remaining notes are on the crystal's structure and ground state.", "In our tests on oxides of divalent Mn or Ni, the gap in r²SCAN with a U was mostly too narrow, by up to 1.8 eV.", "r²SCAN+U can choose the wrong magnetic order, or give one to a crystal that really has none."], "caution": "Some of these results are doubtful; see the notes after them.", "values": {"conductivity_W_per_m_K": null}, "structure": {"cell": {"a": 10.48}, "sites": [["K", "8c", 0.25, 0.25, 0.25], ["Sr", "4a", 0, 0, 0], ["Ni", "4b", 0.5, 0.5, 0.5], ["N", "24e", 0.3014, 0, 0], ["O", "48h", 0, 0.1015, 0.2394]], "relaxed_in": "r²SCAN+U (U = 2.4 eV on Ni)", "starting_structure": "a measured one from the Crystallography Open Database"}, "ground_state": {"method": "r²SCAN+U", "program": "dft", "energy_above_hull_meV_per_atom": 111, "magnetic_order": "ferromagnetic", "kind_of_order_is_decided_in_this_method": false}, "notes_on_the_results": {"notes": ["The conductivity isn't settled, since the calculation gives its phonons a mean width of 31.8% of their frequencies, counting none as over 100%, which is too wide for the method, whose limit is 8%. That width may be the method's error, since the crystal has stiff bonds, with phonons up to 1403 cm⁻¹, and where such bonds swing, as in a molecular ion, this method can overstate four-phonon scattering. Without four-phonon scattering, whose calculated rates are unsure once they are so high, the mean width would be 3.8%. The fitted force constants give no imaginary phonon.", "The solution itself came to 0.81 W/(m K), as a mean over directions. That and the figures below may be far off, and count as no values. In our tests, crystals that were too anharmonic mostly came out at 0.4 to 0.9 times their measured conductivities, but CuI at 4 times. The force constants were fitted to the forces in 48 randomly displaced supercells, with Born charges found by perturbation theory with PBEsol+U, on the crystal as relaxed in that, with a U of 6.2 eV on Ni.", "The heat capacity is 2.23 MJ/(m³ K). In displacements as large as classical thermal motion's, the cubic forces are 16% of the harmonic ones. The strongest bonds set that figure, which says little of a loosely held atom. Over all the modes, most of which carry little heat, the phonons' widths are on average 31.8% of their frequencies, and would be 3.8% without four-phonon scattering. Four-phonon collisions make 41% of the scattering of those that carry the heat.", "Half of the heat is carried by phonons below 44 cm⁻¹, and nine tenths below 132, in a spectrum that reaches 1403 and whose widest gap runs from 848 to 1335. Half is carried by free paths of over 4.9 nm, in modes that hold 0.71% of the heat capacity. Half is carried by phonons that are faster than 2.7 km/s, and half by those that live longer than 2.0 ps. These medians follow whichever modes still carry the heat, so more scattering can raise them.", "By frequency, 43% of the heat is carried below 40 cm⁻¹, and from there, in steps of 20 cm⁻¹, the shares are 33, 9, 2, 1, 2, 2, 1 and 3%, with 3% above 200. By branch, counted from the lowest at each wavevector, the first 6 carry 29, 31, 24, 0, 0 and 1%, and the other 60 together 14%.", "These are the 8 modes with the largest shares of the heat on this mesh of 343 wavevectors, each with its number of equivalent wavevectors, its frequency, speed and lifetime, and their joint share: branch 3 at q = (1/7, 1/7, 1/7), ×8, 34 cm⁻¹, 4.2 km/s, 3.6 ps, 9.9%; branch 2 at q = (3/7, 1/7, 1/7), ×24, 38 cm⁻¹, 3.0 km/s, 2.4 ps, 6.6%; branch 2 at q = (1/7, 1/7, 1/7), ×8, 24 cm⁻¹, 3.0 km/s, 5.0 ps, 6.5%; branch 1 at q = (1/7, 1/7, 1/7), ×8, 24 cm⁻¹, 3.0 km/s, 5.0 ps, 6.5%; branch 3 at q = (2/7, 0, 0), ×6, 48 cm⁻¹, 4.9 km/s, 2.2 ps, 5.6%; branch 1 at q = (3/7, 1/7, 1/7), ×24, 36 cm⁻¹, 2.6 km/s, 2.5 ps, 5.3%; branch 3 at q = (3/7, 1/7, 1/7), ×24, 70 cm⁻¹, 3.8 km/s, 0.85 ps, 4.0%; branch 3 at q = (2/7, 2/7, 0), ×12, 58 cm⁻¹, 4.1 km/s, 1.2 ps, 3.4%. The modes nearest Γ also stand for the longer waves that the mesh misses, so their shares, and those of the lowest frequencies, depend on the mesh. The four-phonon rates are sampled at random, so the lifetime and share of a mode that is scattered mostly that way can be far off.", "It would be 146% higher without four-phonon scattering, the same with one isotope of each element, and 1% higher by relaxation times. The rise without four-phonon scattering is more than those collisions' share suggests, partly since it rests on modes with little other scattering, which are sampled coarsely. Tunnelling between modes gives 51% of it, or 0.41 W/(m K), which is left out of the shares of the heat above. Our own correction for the longest sound waves, which phono3py's mesh samples poorly, gives 8% of the conductivity. In grains of 100 nm, whose walls scatter every phonon, it is 0.78 W/(m K), or 96% as much. That includes 0.41 W/(m K) of tunnelling, which was calculated again with the walls' scattering added to the modes' widths. Of the heat in those grains, tunnelling aside, half is carried below 46 cm⁻¹ and nine tenths below 144, and the lowest three branches carry 83%. Tunnelling isn't calculated again for the mean values without four-phonon scattering and with one isotope of each element, but is held at 0.41 W/(m K).", "By the fitted force constants, the lowest optical mode at Γ is 79 cm⁻¹, with 99% of its kinetic energy on K; and the lowest mode of the waves that double the cell, at X, is 57 cm⁻¹, moving the atoms mostly across the wavevector, with 36% of its kinetic energy on O, 29% on Sr, 18% on Ni and 17% on N. A mode can be low because its atoms are heavy, so these shares needn't show which atom is held most loosely.", "At 300 K its phonons are strongly damped. Heat then also shifts their frequencies, which is left out, and can change the value by a third or more. The widths and the four-phonon share may be too high, and the conductivity too low, since the crystal has stiff bonds, with phonons up to 1403 cm⁻¹, and where such bonds swing, as in a molecular ion, this method can overstate four-phonon scattering.", "A separate calculation of its harmonic spectrum, by frozen waves, found no imaginary mode at its own wavevectors.", "The remaining notes are on the crystal's structure and ground state.", "The magnetic order is undecided, since the lowest states are too close to rank with confidence. The spins lie 7.4 Å or more apart and hardly couple, so they would be paramagnetic at all but the lowest temperatures.", "The gap depends on the order: in r²SCAN+U and on the same k-points, another state, with opposed spins and no net moment, has a gap that is 0.06 eV wider."]}, "run_times": {"this_property": ["Drawing of randomly displaced supercells: 2 s on 4 vCPUs (Intel Xeon).", "r²SCAN+U single point, 52 runs (spin-polarised): from 10 s (66 atoms, 4 k-points) to 51 s (110 atoms, 6 k-points) on 16 vCPUs (AMD EPYC), summing to 15 min.", "PBEsol+U single point, 2 runs (22 atoms, spin-polarised): 8 s (3×3×3 k-mesh) and 14 s (5×5×5 k-mesh) on 4 vCPUs (AMD EPYC).", "PBEsol+U relaxation (22 atoms, 3×3×3 k-mesh, spin-polarised, 6 steps): 15 s on 4 vCPUs (AMD EPYC).", "PBEsol+U single point with band energies (22 atoms, 5×5×5 k-mesh, bands at 19 k-points, spin-polarised): 9 s on 16 vCPUs (AMD EPYC).", "PBEsol+U single point with band energies (22 atoms, 5×5×5 k-mesh, bands at 6 k-points, spin-polarised): 15 s on 4 vCPUs (AMD EPYC).", "PBEsol+U DFPT permittivity and Born charges with their ground state (22 atoms, 4×4×4 k-mesh, further k-points of its own for the field's response, spin-polarised): 28 s on 16 vCPUs (AMD EPYC).", "phono3py and FourPhonon, phonon Boltzmann transport with three-phonon scattering and randomly sampled four-phonon processes, after a fit of force constants to given forces (22 atoms, 343 three-phonon q-points): 85 s on 16 vCPUs (AMD EPYC).", "Together these used 4.7 vCPU-hours."]}}